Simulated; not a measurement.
{"formula": "Bi2TeSe2", "space_group": "R-3m", "property": "refractive index and optical absorption", "method": {"name": "r²SCAN with spin–orbit coupling, by independent particles, with the shift that would give HSE06's gap without the coupling, and without excitons, local fields or phonons", "program": "dft"}, "notes": ["Optical spectrum by independent particles, in the DFT code with r²SCAN and spin–orbit coupling, on the structure that r²SCAN+rVV10 relaxed, without excitons, local fields or phonons. Each transition is smeared by 0.1 eV, which limits how well an onset is placed.", "The remaining notes are on the crystal's structure and ground state.", "The ground state's two gaps alone don't show whether spin–orbit coupling has inverted the bands.", "Without spin–orbit coupling, the gap in r²SCAN+rVV10 of a compound of Pb, Bi or Po can be far wider than the real one, as it is in PbTe and Bi₂Te₃.", "With spin–orbit coupling a gap in r²SCAN+rVV10 is usually too narrow, unless the bands are inverted, so it needn't be nearer the real one than the gap without."], "caution": "Some of these results are doubtful; see the notes after them.", "structure": {"cell": {"a": 4.235, "c": 29.878}, "sites": [["Bi", "6c", 0, 0, 0.4043], ["Te", "3a", 0, 0, 0], ["Se", "6c", 0, 0, 0.2122]], "relaxed_in": "r²SCAN+rVV10", "starting_structure": "a calculated one from the Materials Project"}, "values": {"refractive_index_at_589_nm": null, "onset_of_direct_absorption_at_1_per_μm_eV": null}, "ground_state": {"method": "r²SCAN+rVV10", "program": "dft", "energy_above_hull_meV_per_atom": 41, "magnetic_order": "none"}, "notes_on_the_results": {"notes": ["Since the unshifted direct gap with the coupling is so narrow, none of the figures in these notes is given as a value.", "Every transition is moved up by 0.18 eV, which without the coupling would make the least direct gap 1.20 eV, as in HSE06. The coupling narrows r²SCAN's least direct gap by 0.93 eV, to 0.08 eV, which the shift makes 0.27 eV. It narrows r²SCAN's band gap by 0.93 eV, and the same change turns the 1.20 eV in HSE06 into 0.27 eV.", "Averaged over polarisations, absorption reaches 1 per μm (10⁴ cm⁻¹) at 0.27 eV, which is at the band gap of 0.27 eV, and 10 per μm at 1.07 eV. At 589 nm (2.10 eV) it is 84 per μm.", "Some polarisation reaches 1 per μm at 0.27 eV, and at 0.61 eV all of them do, a spread of 0.34 eV. By axis, it is first reached at 0.27 eV across c and 0.61 eV along c.", "Up to 7 eV, the mean ε₂ has a peak of 36 at 2.0 eV.", "With the ions held, the mean permittivity is 32.42 in the static limit, for a long-wave index of 5.69 and a birefringence of 1.248. At 589 nm the mean refractive index is 4.70 (4.36 across c and 5.37 along c), with a birefringence of 1.010. That photon's energy lies above the direct gap, so the index there is the real part of a complex one, and can change fast with the wavelength. The mean index doesn't rise from 656 nm to 486, where it is 5.57 and 3.46, so it has no Abbe number.", "Sunlight (AM1.5G) offers 69.0 mA/cm² above the band gap of 0.27 eV, of which a film 500 nm thick on a mirror, with no reflection at its front, absorbs 68.4. With only the radiative loss of a perfect absorber with that gap, the film's efficiency would be 3.6%.", "Without the coupling, by the same functional and shift, absorption would reach 1 per μm at 1.34 eV, which is 0.14 eV above its band gap of 1.20 eV; at 589 nm the absorption would be 50 per μm and the index 6.30; the film's efficiency would be 29.0%.", "Local fields would lower the index and the absorption most for light polarised perpendicular to its layers. The shift exceeds the unshifted direct gap with the coupling, so the strength of the absorption near the edge is uncertain. With the coupling the unshifted direct gap is under 0.15 eV. In this sum one k-point at so narrow a gap stands for its whole cell of the mesh, or is missed, so the absorption near the edge and the permittivity can be out several times over.", "The remaining notes are on the crystal's structure and ground state.", "Another structure of this formula, one from the Materials Project in space group R3m, lies 40 meV per atom below the crystal."], "on_the_method": {"known_error": "Our tests don't cover a spectrum that fails its checks."}}, "run_times": {"this_property": ["r²SCAN single point, 2 runs (5 atoms): 2 s (81 k-points) and 8 s (338 k-points) on 4 vCPUs (AMD EPYC).", "r²SCAN single point with band energies, 3 runs (5 atoms, 81 k-points): from 4 s (bands at 43 k-points) to 10 s (bands at 59 k-points) on 4 vCPUs, summing to 21 s.", "HSE06 single point with band energies (5 atoms, 100 k-points, bands at 6 k-points): 72 s on 16 vCPUs (AMD EPYC).", "r²SCAN+SOC single point with band energies (5 atoms, 81 k-points, with a search for the band edges): 47 s on 16 vCPUs (Intel Xeon).", "r²SCAN+SOC ground state and band symmetries (5 atoms, 6×6×6 k-mesh): 17 s on 16 vCPUs (AMD EPYC).", "r²SCAN+SOC single point with independent-particle optics (5 atoms, 432 k-points, 3,456-point k-mesh for the optics, 56 empty bands): 11 min on 16 vCPUs (AMD EPYC).", "r²SCAN single point with independent-particle optics (5 atoms, 432 k-points, 3,456-point k-mesh for the optics, 28 empty bands): 38 s on 16 vCPUs (Intel Xeon).", "r²SCAN single point with independent-particle optics (5 atoms, 121 k-points, 28 empty bands): 49 s on 4 vCPUs (AMD EPYC).", "Together these used 3.9 vCPU-hours."]}}